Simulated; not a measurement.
{"formula": "BaS3", "space_group": "P-42_1m", "property": "point defect", "of": {"defect": "As on S's site", "site": ["S", "2c", 0, 0.5, 0.2069]}, "method": {"name": "DD-RSH-CAM supercell at one k-point, with the atoms held where r²SCAN+rVV10 left them after a search in PBEsol, and corrected for its size", "program": "VASP 6.6.1, with our DFT code for the band gap and the permittivities, and pydefect 0.10.1 for the correction", "known_error": "Four deep acceptors' levels were 0.4 to 1.2 eV deeper than measured."}, "notes": ["Charges from +1 to −1 were calculated, in a supercell of 48 atoms whose images lie 9.7 Å apart. There, at one mean-value k-point, away from Γ, VASP relaxed eleven defect structures with PBEsol, and then, with r²SCAN+rVV10, the best at each charge that the defect held. A relaxation stops, often at its first step in the second functional, once it is predicted to gain under 4 meV more in the first or 8 meV in the second, and that gain is counted. One that runs out of steps may have up to 50 meV left. The size correction (after Kumagai and Oba) uses a static permittivity of 10.1 to 11.8 by axis. Of two sites it is on the one that is lowest at a charge of −1, by 1.37 eV in PBEsol. Its other charges were started only there, and on another site its levels may differ.", "Only the nearest neighbours are listed, so longer bonds may be left out.", "The remaining notes are on the crystal's structure and ground state.", "The gap in r²SCAN+rVV10 is typically 20 to 30% too narrow, by our tests."], "caution": "The crystal's structure or ground state is in some doubt; see the notes after the results.", "structure": {"cell": {"a": 6.874, "c": 4.16}, "sites": [["Ba", "2a", 0, 0, 0], ["S", "2c", 0, 0.5, 0.2069], ["S", "4e", 0.1797, 0.6797, 0.4775]], "relaxed_in": "r²SCAN+rVV10", "starting_structure": "a calculated one from the Materials Project"}, "values": {"host_band_gap_eV": 2.93, "stable_charges": [1, 0, -1], "transition_levels": [{"charges": "+1/0", "above_valence_band_eV": 0.69, "below_conduction_band_eV": 2.23}, {"charges": "0/-1", "above_valence_band_eV": 1.59, "below_conduction_band_eV": 1.33}]}, "ground_state": {"method": "r²SCAN+rVV10", "program": "our DFT code", "energy_above_hull_meV_per_atom": 0, "magnetic_order": "none"}, "notes_on_the_results": {"notes": ["VASP then ran DD-RSH-CAM on three of the defect's structures and on the perfect cell, with the atoms held. Those are the states that were stable in r²SCAN or might become so, and the hybrid hasn't tested any other charge. The valence-band top is the perfect cell's highest level, moved by r²SCAN's step from its k-point to the true top, and the gap of 2.9 eV is DD-RSH-CAM's by our DFT code. DD-RSH-CAM's share of exact exchange falls from 100% at short range to 18% at long range, which is the inverse of the crystal's electronic permittivity, and is half way between at 0.4 Å.", "As the Fermi level rises through the gap, the defect's charge goes from +1 to 0, then −1. (+1/0) lies 0.69 eV above the valence-band top and 2.23 eV below the conduction-band bottom. (0/−1) lies 1.59 eV above the valence-band top and 1.33 eV below the conduction-band bottom.", "Counting from the valence-band top, the study from r²SCAN+rVV10's energies, in HSE06's gap of 2.5 eV, has (+1/0) at 0.42 eV; (0/−1) at 1.28 eV. That puts (+1/0) 2.05 eV and (0/−1) 1.19 eV below HSE06's conduction-band bottom.", "At a charge of −1, it has 2 S at 2.26 Å, where S had 2 S at 2.08 Å. At a charge of 0, with one unpaired electron and 57% of the atoms' spin on one As, it has 2 S at 2.20 Å, where S had 2 S at 2.08 Å. At a charge of +1, it has 3 S at 2.13 to 2.49 Å, where S had 2 S at 2.08 Å, and lies 0.8 Å off the site.", "The remaining notes are on the crystal's structure and ground state.", "Learned potentials relaxed some other structures of this formula and put them higher, and DFT didn't calculate them, so one may still be lower."]}, "run_times": {"this_property": ["Our DFT code, r²SCAN DFPT permittivity and Born charges with their ground state (8 atoms, 72 k-points, further k-points of its own for the field's response): 54 s on 4 vCPUs (Intel Xeon).", "Our DFT code, RPA@r²SCAN dielectric matrix at one q-point with its ground state (8 atoms, 2 k-points, 820 empty bands, 150 eV screening cutoff): 9 s on 16 vCPUs (AMD EPYC).", "Our DFT code, DD-RSH-CAM single point (8 atoms, 54 k-points): 30 s on 16 vCPUs (AMD EPYC).", "Our DFT code, DD-RSH-CAM's screened stand-in single point with band energies (8 atoms, 54 k-points, bands at 1 k-point): 41 s on 16 vCPUs (AMD EPYC).", "Our DFT code, r²SCAN single point, 2 runs (8 atoms): 5 s (48 k-points) and 9 s (192 k-points) on 4 vCPUs (AMD EPYC).", "Our DFT code, r²SCAN single point with band energies, 4 runs (8 atoms): from 6 s (48 k-points, bands at 5 k-points) to 11 s (48 k-points, bands at 54 k-points) on 4 vCPUs (AMD EPYC), summing to 32 s.", "Our DFT code, HSE06 single point with band energies (8 atoms, 54 k-points, bands at 1 k-point): 25 s on 16 vCPUs (AMD EPYC).", "Our DFT code, r²SCAN DFPT Γ-point phonons, permittivity and Born charges with their ground state (8 atoms, 72 k-points, further k-points of its own for the field's response): 16 s on 16 vCPUs (AMD EPYC).", "pydefect, finite-size charge corrections, 12 runs: 2 to 3 s each on 4 vCPUs, summing to 30 s.", "Its runs, timed or not, include those on the perfect crystal, and the semilocal search for the defect's structures."]}}